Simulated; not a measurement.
{"material": "amorphous HfO₂", "defect": "Ir in place of Hf", "method": "These results are calculated by density functional theory, in the hybrid HSE06 unless a key names another functional. The film is modelled by 6 periodic cells, with no surface, which were chosen from 12 for a low energy and a wide gap. First the learned potential PET-MAD-S 1.6 quenched them from the melt at about 70 K/ps, with springs to keep hot anions from pairing. r²SCAN then aged each by keeping whichever of over 100 local disturbances lowered it, and r²SCAN+rVV10 relaxed it to zero stress. Plain r²SCAN then relaxed its atoms once more. Each site is a random Hf atom of a cell. The film only relaxes about the defect, and isn't melted or annealed with it, so an impurity that was there during growth may be bonded otherwise. Our plane-wave PAW DFT code relaxed each charge at fixed volume and spin, first in r²SCAN (500 eV) from distorted starts and from the neighbouring charges' structures, and then in HSE06 (450 eV) from the best of those, at Γ. Spin–orbit coupling and zero-point motion are left out. Charged cells have Kumagai and Oba's correction, and vertical levels that of Gake et al., both in our own code, with the film's dielectric constants from perturbation theory in r²SCAN, at Γ in one to three of its cells.", "known_error": "In our tests, mostly on vacancies, H and main-group guests in oxides and nitrides, a site's thermodynamic level in HSE06 moved by 0.05 eV in VASP at the same structures (root mean square), by 0.2 in a cell four times as large, and by 0.2 with 60% more starts, which moved a mean of six sites by 0.1. Most hardly moved, and a few by 1 eV or more. Those starts moved HSE06's vertical levels by 0.4 eV, and formation energies in both HSE06 and r²SCAN by 0.2, apart from two sites in Si₃N₄. Where we compared them, HSE06's gaps of such cells lay from about 1.5 eV under measured ones (SiO₂ and AlN) to about 1 over (Nb₂O₅), so whether a level near an edge is in a real film's gap isn't settled.", "check_against_measurements": "In HSE06, eleven vertical levels in amorphous oxides were 0.9 eV from measured absorption, photoemission and detrapping energies (root mean square), which misses our bar of 0.6, though an absorption also has the attraction that these leave out. The error in a change was 1.2 eV, against 2.1 for predicting none. HSE06's thermodynamic levels in two silicate glasses failed against redox potentials in melts: under 80% of pairs were in order, and changes were worse than predicting none. A melt compensates each charge and these cells don't, and the errors follow the defect's charge, by about 1 eV for each unit.", "definitions": "A level is the Fermi level at which two relaxed charges are equal in energy, whatever barrier lies between them. A vertical level keeps the atoms of its first charge, and has no attraction between electron and hole. Each method's edges are its own highest filled and lowest empty levels of the same cell with nothing added. They can be tail states, and they and the film's own traps can lie on the miscoordinated atoms that a fast quench leaves. U is the level at which a charge gains an electron less that at which it loses one. It is given only at sites where every carrier is on or beside the defect, and the spin on the Ir changes in both steps with no bond between anions made or broken, so its mean needn't be the difference of the mean levels. A carrier counts as spread if under about half of it lies in a sphere of 15 atoms' volume. So small a cell can't hold a shallow, hydrogen-like state. A state with no unpaired electron is spin-restricted. Each method has its own state of each charge, which is the lowest that it found, except that one with a spread carrier has to be 0.7 eV lower to count, and one with a carrier trapped elsewhere 0.5 eV. Charges that weren't tried can be lower, as the film itself can trap further carriers. A bond is any contact within 0.45 Å of the covalent radii's sum that no third atom bridges at over 80°. Formation energies have the Fermi level at the method's own valence edge, and exchange atoms with fcc Ir and hcp Hf. They leave out what the glass itself gained, where undoing the defect shows a gain. If the Ir held all the change, its formal valence would be the charge plus 4. An atom's spin or share is that in its Voronoi cell.", "charges_tried": ["+1", "0", "−1", "−2", "−3"], "site": "1 of 6", "place_angstrom": [10.09, 8.23, 8.78], "bonds_of_the_Hf_that_was_there_in_r2scan": "O at 1.99, O at 2.03, O at 2.05, O at 2.06, O at 2.12, O at 2.20 Å", "the_host_cells_atoms_by_number_of_bonds_in_r2scan": {"Hf": {"6": 14, "7": 14, "8": 8}, "O": {"2": 1, "3": 41, "4": 29, "5": 1}}, "structure_before_relaxing_made_from_the_r2scan_host": {"lattice_angstrom": [[10.566, 0.143, -0.157], [0.142, 10.863, -0.103], [-0.16, -0.101, 11.085]], "positions_angstrom": {"Hf1": [2.83, 9.88, 4.2], "Hf2": [1.1, 7.46, 5.82], "Hf3": [1.39, 3.92, 6.67], "Hf4": [3.85, 0.9, 6.82], "Hf5": [7.63, 8.93, 0.02], "Hf6": [0.51, 0.97, 2.54], "Hf7": [5.43, 5.91, 0.82], "Hf8": [6.88, 2.79, 9.57], "Hf9": [0.2, 3.37, 9.79], "Hf10": [7.76, 5.95, 9.0], "Hf11": [4.7, 8.28, 9.58], "Hf12": [6.27, 1.46, 5.02], "Hf13": [2.4, 4.17, 1.29], "Hf14": [4.3, 10.54, 1.34], "Hf15": [9.91, 8.02, 3.05], "Hf16": [9.15, 10.54, 5.29], "Hf17": [3.37, 2.3, 9.87], "Hf18": [4.66, 7.24, 6.59], "Hf19": [7.89, 0.35, 2.36], "Hf20": [9.37, 0.56, 10.02], "Hf21": [6.86, 10.21, 8.13], "Hf22": [8.76, 3.55, 6.16], "Hf23": [6.33, 8.5, 3.11], "Hf24": [0.06, 4.59, 3.46], "Hf25": [2.98, 2.38, 4.25], "Hf26": [1.3, 10.69, 7.79], "Hf27": [5.25, 2.62, 1.64], "Hf28": [8.43, 3.65, 1.19], "Hf29": [0.07, 6.25, 0.44], "Hf30": [7.87, 7.48, 5.91], "Hf31": [2.57, 5.91, 9.0], "Hf32": [5.49, 4.24, 6.86], "Hf33": [1.37, 9.25, 11.39], "Hf34": [6.95, 5.21, 3.91], "Hf35": [3.57, 5.76, 3.68], "O36": [3.37, 9.23, 10.92], "O37": [9.57, 8.49, 5.09], "O38": [4.22, 0.54, 4.81], "O39": [8.63, 4.25, 3.15], "O40": [2.27, 2.12, 6.36], "O41": [9.65, 5.28, 9.69], "O42": [1.65, 5.54, 2.61], "O43": [7.63, 1.1, 8.89], "O44": [7.4, 4.0, 7.93], "O45": [3.64, 5.94, 1.58], "O46": [0.39, 12.24, 8.94], "O47": [6.81, 3.52, 5.24], "O48": [5.11, 5.43, 5.17], "O49": [10.19, 3.73, 7.6], "O50": [8.99, 2.66, 10.37], "O51": [10.46, 3.65, 5.08], "O52": [4.62, 2.68, 5.79], "O53": [3.1, 7.26, 5.18], "O54": [4.35, 1.15, 11.2], "O55": [5.33, 8.9, 7.7], "O56": [0.48, 11.11, 0.58], "O57": [2.15, -0.59, 2.12], "O58": [1.9, 2.61, -0.04], "O59": [2.14, 3.74, 8.69], "O60": [1.23, 8.68, 4.12], "O61": [7.28, 10.46, 4.15], "O62": [7.04, 4.73, 10.56], "O63": [3.84, 1.41, 2.5], "O64": [6.16, 7.8, 1.01], "O65": [2.97, 0.69, 8.67], "O66": [1.38, 2.88, 2.81], "O67": [6.01, 9.84, 10.01], "O68": [10.43, 4.32, 0.96], "O69": [8.49, 10.78, 0.35], "O70": [8.93, 7.05, 7.67], "O71": [0.64, 8.7, 7.35], "O72": [0.51, 8.13, 1.46], "O73": [8.61, 9.6, 9.19], "O74": [5.5, 6.5, 3.01], "O75": [8.98, 7.48, 10.52], "O76": [10.68, 6.4, 4.44], "O77": [6.57, 1.85, 3.04], "O78": [4.28, 3.85, 0.23], "O79": [2.4, 4.37, 4.91], "O80": [1.57, 5.08, 10.73], "O81": [3.95, 5.31, 7.51], "O82": [3.97, 3.81, 2.96], "O83": [7.83, 7.12, 3.82], "O84": [8.25, 5.44, 5.61], "O85": [5.99, 8.08, 5.23], "O86": [9.84, 10.76, 3.3], "O87": [0.06, 11.17, 6.43], "O88": [6.11, -0.6, 1.78], "O89": [9.62, 6.34, 2.04], "O90": [6.39, 6.3, 7.3], "O91": [4.21, 6.37, 10.19], "O92": [3.28, 7.69, 8.19], "O93": [6.61, 7.43, 9.67], "O94": [6.91, 2.36, 0.45], "O95": [5.85, 0.65, 6.95], "O96": [9.22, 1.97, 2.02], "O97": [1.09, 7.4, 10.07], "O98": [8.2, 1.56, 5.74], "O99": [6.47, 4.42, 1.95], "O100": [8.0, 9.49, 6.66], "O101": [0.52, 9.84, 9.56], "O102": [8.29, 8.94, 2.13], "O103": [1.32, 5.94, 7.26], "O104": [1.69, 0.76, 4.18], "O105": [2.78, 10.13, 6.31], "O106": [4.37, 9.18, 3.05], "O107": [5.03, 2.86, 8.65], "Ir108": [10.09, 8.23, 8.78]}}, "gap_in_hse06_ev": 5.63, "gap_in_r2scan_ev": 4.49, "levels": [{"charges": "+1/0", "above_valence_edge_in_hse06_ev": 1.62, "below_conduction_edge_in_hse06_ev": 4.02, "above_valence_edge_in_r2scan_ev": 1.07}, {"charges": "0/−1", "above_valence_edge_in_hse06_ev": 2.79, "below_conduction_edge_in_hse06_ev": 2.84, "above_valence_edge_in_r2scan_ev": 2.14}, {"charges": "−1/−2", "above_valence_edge_in_hse06_ev": 4.07, "below_conduction_edge_in_hse06_ev": 1.56, "above_valence_edge_in_r2scan_ev": 3.23}, {"charges": "−2/−3", "above_valence_edge_in_hse06_ev": 3.6, "below_conduction_edge_in_hse06_ev": 2.03, "above_valence_edge_in_r2scan_ev": 2.77}, {"charges": "−1/−3", "above_valence_edge_in_hse06_ev": 3.84, "below_conduction_edge_in_hse06_ev": 1.8, "above_valence_edge_in_r2scan_ev": 3.0}], "vertical_levels": [{"from_charge": "+1", "to_charge": "0", "above_valence_edge_in_hse06_ev": 2.65, "below_conduction_edge_in_hse06_ev": 2.98}, {"from_charge": "0", "to_charge": "+1", "above_valence_edge_in_hse06_ev": 0.75, "below_conduction_edge_in_hse06_ev": 4.88}, {"from_charge": "0", "to_charge": "−1", "above_valence_edge_in_hse06_ev": 3.73, "below_conduction_edge_in_hse06_ev": 1.9}, {"from_charge": "−1", "to_charge": "0", "above_valence_edge_in_hse06_ev": 1.84, "below_conduction_edge_in_hse06_ev": 3.79}, {"from_charge": "−2", "to_charge": "−1", "above_valence_edge_in_hse06_ev": 2.03, "below_conduction_edge_in_hse06_ev": 3.6}, {"from_charge": "−2", "to_charge": "−3", "above_valence_edge_in_hse06_ev": 5.03, "below_conduction_edge_in_hse06_ev": 0.61}, {"from_charge": "−3", "to_charge": "−2", "above_valence_edge_in_hse06_ev": 2.21, "below_conduction_edge_in_hse06_ev": 3.43}], "u_by_charge_in_hse06_ev": {"0": 1.17, "−1": 1.28, "−2": -0.47}, "states_in_hse06": [{"charge": "+1", "unpaired_electrons": 0, "carriers": "on or beside the defect", "lowest_of_the_charges_tried_at_fermi_levels": "below 1.62 eV", "formation_energy_in_r2scan_ev": 8.54, "correction_included_in_hse06_ev": 0.01, "bonds_of_the_added_Ir": "O at 1.89, O at 1.90, O at 1.91, O at 1.93, O at 2.02, O at 2.10 Å", "other_minima": [{"uncorrected_energy_over_this_in_hse06_ev": 0.01, "unpaired_electrons": 2}], "unpaired_electrons_tried_in_either_method": [0, 2, 4], "starts": {"HSE06": 2, "r²SCAN": 9}, "largest_force_ev_per_angstrom": 0.037, "relaxed_positions_of_atoms_that_moved_over_0.15_angstrom": {"O97": [0.94, 7.44, 9.98]}}, {"charge": "0", "unpaired_electrons": 1, "carriers": "on or beside the defect", "lowest_of_the_charges_tried_at_fermi_levels": "above 1.62 eV and below 2.79 eV", "formation_energy_in_r2scan_ev": 9.61, "bonds_of_the_added_Ir": "O at 1.97, O at 1.98, O at 1.98, O at 2.00, O at 2.00, O at 2.10 Å", "atoms_with_most_spin": [{"atom": "Ir108", "spin": 0.67}], "unpaired_electrons_tried_in_either_method": [1, 3, 5], "starts": {"HSE06": 1, "r²SCAN": 11}, "largest_force_ev_per_angstrom": 0.02}, {"charge": "−1", "unpaired_electrons": 0, "carriers": "on or beside the defect", "lowest_of_the_charges_tried_at_fermi_levels": "above 2.79 eV and below 3.84 eV", "formation_energy_in_r2scan_ev": 11.76, "correction_included_in_hse06_ev": 0.18, "bonds_of_the_added_Ir": "O at 2.00, O at 2.03, O at 2.03, O at 2.06, O at 2.11, O at 2.11 Å", "other_minima": [{"uncorrected_energy_over_this_in_hse06_ev": 0.76, "unpaired_electrons": 2}], "unpaired_electrons_tried_in_either_method": [0, 2, 4], "starts": {"HSE06": 2, "r²SCAN": 13}, "largest_force_ev_per_angstrom": 0.027, "relaxed_positions_of_atoms_that_moved_over_0.15_angstrom": {"O97": [1.23, 7.34, 10.01], "Ir108": [10.11, 8.34, 8.91]}}, {"charge": "−2", "unpaired_electrons": 1, "carriers": "on or beside the defect", "formation_energy_in_r2scan_ev": 14.99, "correction_included_in_hse06_ev": 0.49, "bonds_of_the_added_Ir": "O at 1.99, O at 2.00, O at 2.00, O at 2.02 Å", "atoms_with_most_spin": [{"atom": "Ir108", "spin": 0.82}], "other_minima": [{"uncorrected_energy_over_this_in_hse06_ev": 0.19, "unpaired_electrons": 1}], "unpaired_electrons_tried_in_either_method": [1, 3], "starts": {"HSE06": 2, "r²SCAN": 12}, "largest_force_ev_per_angstrom": 0.036, "relaxed_positions_of_atoms_that_moved_over_0.15_angstrom": {"Hf10": [7.86, 6.09, 9.09], "O70": [8.87, 7.22, 7.72], "O71": [1.02, 8.68, 7.31], "O72": [0.37, 8.19, 1.44], "O73": [8.4, 9.46, 9.38], "O75": [8.67, 7.22, 10.75], "O87": [0.14, 11.17, 6.28], "O93": [6.46, 7.36, 9.76], "O97": [1.22, 7.37, 10.21], "Ir108": [9.97, 8.81, 8.32]}}, {"charge": "−3", "unpaired_electrons": 0, "carriers": "on or beside the defect", "lowest_of_the_charges_tried_at_fermi_levels": "above 3.84 eV", "formation_energy_in_r2scan_ev": 17.76, "correction_included_in_hse06_ev": 1.03, "bonds_of_the_added_Ir": "O at 1.96, O at 1.99, O at 2.02, O at 2.10, O at 2.48 Å", "other_minima": [{"uncorrected_energy_over_this_in_hse06_ev": 0.32, "unpaired_electrons": 0}], "unpaired_electrons_tried_in_either_method": [0, 2, 4], "starts": {"HSE06": 2, "r²SCAN": 13}, "largest_force_ev_per_angstrom": 0.021, "relaxed_positions_of_atoms_that_moved_over_0.15_angstrom": {"Hf10": [7.91, 6.15, 9.07], "Hf26": [1.2, 10.85, 7.63], "Hf33": [1.33, 9.17, 11.25], "O71": [0.77, 8.91, 7.06], "O72": [0.37, 8.23, 1.42], "O73": [8.34, 9.57, 9.38], "O75": [8.72, 7.3, 10.71], "O87": [0.22, 11.45, 6.09], "O97": [1.29, 7.34, 10.26], "Ir108": [9.69, 9.39, 7.97]}}]}